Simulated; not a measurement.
{"formula": "Sr4V2O4(Se2O5)(SeO3)4", "space_group": "Fdd2", "property": "an insulator's band gap by Slater's half-occupation idea, a semilocal stand-in for GW", "method": {"name": "the DFT-1/2 method, starting from the crystal as relaxed in r²SCAN", "program": "VASP 6.6.1; Quantum ESPRESSO 7.5 for the free atoms' tabulated potentials", "run_in": "PBEsol-1/2", "in_general": "Ferreira, Marques and Teles's method (2008) adds to PBEsol the change in an atom's potential on losing half an electron, cut off to give the widest gap. It is self-consistent, without spin–orbit coupling. Against Tran and Blaha's measured gaps (2017), ours average 0.3 eV too wide for 32 semiconductors (at worst 1.0), and too narrow for five wide-gap oxides (0.5), seven wide-gap halides (1.0), and copper(I) oxide and halides (0.9). Quantum ESPRESSO's atomic code gives that change in the potential, and VASP the levels. Our own scripts trim the change, add it to the PAW data, choose the shells and radii, and find the band edges.", "caveats": ["Its base functional and its rule for d shells were kept here partly because the alternatives overshot measured gaps further, and this crystal may have been among those compared."]}, "caution": "Some of these results are doubtful; see the notes after them.", "values": {"band_gap_in_PBEsol-1/2_in_eV": 3.0, "excess_of_the_least_direct_gap_over_the_band_gap_in_PBEsol-1/2_in_eV": 0}, "structure": {"cell": {"a": 12.15, "b": 25.342, "c": 12.896}, "sites": [["Sr", "16b", 0.1076, 0.2142, 0], ["Sr", "16b", 0.1209, 0.3775, 0.9769], ["V", "16b", 0.1072, 0.1303, 0.2554], ["Se", "16b", 0.0992, 0.0617, 0.9579], ["Se", "16b", 0.1082, 0.4497, 0.7235], ["Se", "16b", 0.1233, 0.0235, 0.507], ["O", "8a", 0, 0, 0.44], ["O", "16b", 0.0156, 0.4236, 0.5312], ["O", "16b", 0.0339, 0.4056, 0.7978], ["O", "16b", 0.0388, 0.2131, 0.5551], ["O", "16b", 0.0474, 0.0524, 0.8367], ["O", "16b", 0.0585, 0.165, 0.1596], ["O", "16b", 0.0696, 0.0504, 0.6146], ["O", "16b", 0.0703, 0.1546, 0.3978], ["O", "16b", 0.0768, 0.2166, 0.802], ["O", "16b", 0.0808, 0.3279, 0.46], ["O", "16b", 0.0871, 0.3706, 0.1891]], "relaxed_in": "r²SCAN", "starting_structure": "a measured one from the Crystallography Open Database"}, "notes_on_the_results": {"notes": ["Band gap in PBEsol-1/2, by VASP, on the structure that r²SCAN gave: 3.00 eV, direct, at Γ.", "In plain PBEsol, the valence top's projection on the atoms' orbitals is 79% O p and 11% Se p. Half an electron was taken from O 2p.", "The radius was scanned on a coarser k-mesh, where plain PBEsol gives a gap of 2.72 eV. With O 2p's potential cut off at 1.06, 1.24 and 1.45 Å, the gap is 2.96, 3.00 and 2.95 eV, so 1.23 Å was taken, at the peak of a curve through those.", "With the correction, Se 4p holds 14% of the top on that mesh, short of the quarter from which a shell is corrected. Correcting it too, with a quarter of an electron from each bonded shell, would give 3.30 eV there, in place of 3.00. That threshold is only a convention, and a like crystal may fall on its other side.", "With the correction, the projection is 72% O p and 14% Se p at the valence top, and 79% V d and 15% O p at the conduction bottom.", "Band gap in r²SCAN itself, by our DFT code in the ground state: 3.00 eV, direct, at Γ."]}, "run_times": {"this_calculation": ["VASP, PBEsol-1/2 ground state and band-edge search, with the coarser runs that choose the correction (66 atoms, 9 k-points): 82 min on 60 vCPUs (AMD EPYC)."]}}